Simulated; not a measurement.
{"formula": "Ca3Mo2Si3O12", "space_group": "Ia-3d", "property": "orbital make-up of the electronic states", "method": {"name": "r²SCAN+U (U = 2.7 eV on Mo), with Löwdin's projections of the states", "program": "our DFT code", "known_error": "In our tests on eleven compounds of Cr to Ni, VASP's U, which acts on other orbitals than our DFT code's, gave the d states 1 to 9 points more of the valence edge, in one made the lowest empty state another band's, and moved the d states' centre up by up to 0.4 eV and the anion's p down by up to 0.6 in the five where those were compared, while another choice of orbitals often changes a share by 10 to 60% of itself."}, "notes": ["Our DFT code projects the states on free atoms' orbitals, made orthogonal by Löwdin's method, and our own script averages over energy, so counts and shares are approximate.", "A shell's centre is the mean energy of the middle 80% of its filled states, over all its element's atoms, and its marks are the means around their 10% and 90% points. Its count includes its share of the bonds, so a formally empty shell has one too.", "What a shell has below the lowest energy that is counted, as in the 2s bands of N, O and F, is left out, so its count can be short.", "Energies are from the valence-band top, and states are counted down to −12 eV. A shell may have gaps between its marks, so its centre is a mean and needn't be a level. Weight in a distant band can pull a mark far out, and the centre too.", "The U lowers the filled states of the shell that it acts on and raises the empty ones, so these figures depend on its size.", "The shares of the highest filled and the lowest empty state are means over any states that are degenerate with them. Those within 0.3 eV can differ, since a flatter band nearby can outweigh that state.", "The rest of the states lies in shells that aren't named, such as most elements' outer s, or in no orbital, as between the atoms. Most metals' empty p shells aren't projected on, so their neighbours' counts and shares take in part of that weight.", "The empty d shell of Ca is projected on for the shares, and not for the counts.", "The d shell of Ca is wide enough to take in part of the neighbours' states, so its weight in the filled states can be too high.", "The remaining notes are on the crystal's structure and ground state.", "The gap in r²SCAN+U may be too narrow, but a U on Mo or W can also open a gap in a crystal that is really a metal.", "r²SCAN+U can choose the wrong magnetic order, or give one to a crystal that really has none."], "structure": {"cell": {"a": 12.286}, "sites": [["Ca", "24c", 0.125, 0, 0.25], ["Mo", "16a", 0, 0, 0], ["Si", "24d", 0.375, 0, 0.25], ["O", "96h", 0.0409, 0.0517, 0.6598]], "relaxed_in": "r²SCAN+U (U = 2.7 eV on Mo)", "starting_structure": "a calculated one from the Alexandria database"}, "values": {"filled_shells": {"Mo 4d": {"electrons_per_atom": 4.1, "centre_eV": -2.75, "lower_mark_eV": -6.4, "upper_mark_eV": -0.2}, "Si 3p": {"electrons_per_atom": 0.9, "centre_eV": -5.64, "lower_mark_eV": -6.5, "upper_mark_eV": -3.3}, "O 2p": {"electrons_per_atom": 5.2, "centre_eV": -4.02, "lower_mark_eV": -6.6, "upper_mark_eV": -2.1}}, "shares_within_0.3_eV_of_the_valence_band_top_percent": {"Mo 4d": 57, "O 2p": 39, "Si 3p": 1, "Ca 3d": 1, "the rest": 2}, "shares_within_0.3_eV_of_the_conduction_band_bottom_percent": {"Ca 3d": 37, "Mo 4d": 32, "O 2p": 6, "Si 3p": 1, "the rest": 25}, "shares_of_the_highest_filled_state_percent": {"Mo 4d": 54, "O 2p": 42, "Si 3p": 1, "Ca 3d": 1, "the rest": 2}, "shares_of_the_lowest_empty_state_percent": {"Ca 3d": 36, "Mo 4d": 24, "O 2p": 4, "the rest": 36}}, "ground_state": {"method": "r²SCAN+U", "program": "our DFT code", "energy_above_hull_meV_per_atom": 0, "magnetic_order": "antiferromagnetic"}, "run_times": {"this_property": ["Our DFT code, r²SCAN+U single point with density of states, 2 runs (80 atoms, 3×3×3 k-mesh, 7×7×7 k-mesh for the density of states, spin-polarised): 4.8 to 5.1 min each on 16 vCPUs (AMD EPYC).", "Of these, the runs added for the analysis of the shells (methods run: r²SCAN+U) used 77 vCPU-minutes.", "Of these, the runs added for the analysis of the band edges (methods run: r²SCAN+U) used 82 vCPU-minutes.", "A calculation may also rest on runs that weren't added for it."]}}